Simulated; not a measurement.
{"formula": "PrOI", "space_group": "P4/nmm", "property": "lattice thermal conductivity", "of": {"temperature_K": 600}, "method": {"name": "the phonons' Boltzmann equation with three-phonon, four-phonon and isotope scattering, and wave-like tunnelling between branches, on forces from r²SCAN+rVV10", "program": "Our DFT code, phono3py 4.13 and FourPhonon 1.3, with our own scripts for the force constants", "known_error": "In our test of r²SCAN+rVV10 near 300 K on 14 crystals of layers or chains, and none of molecules, it was typically a factor of 1.4 from the measured value, and mostly too high."}, "notes": ["The conductivity is a mean over directions, for the perfect lattice as it is at 0 K, whether or not that survives to this temperature.", "The force constants were fitted to the forces in 108 randomly displaced supercells, with Born charges found by perturbation theory in our DFT code with r²SCAN.", "Across weak bonds the value is the least sure: in three layered crystals, other random supercells moved it by 11 to 24%, and the ratio of the best direction to the worst by up to 37%.", "The strongest bonds set the cubic forces' share, which says little of a loosely held atom.", "The carriers' medians are weighted by the heat that each mode carries, and that of the free path needn't be the product of the other two. These medians follow whichever modes still carry the heat, so more scattering can raise them.", "The carriers' speed along a direction is only its part that way, and the figures that name no direction are of the mean.", "Branches are counted from the lowest at each wavevector.", "The phonons' mesh has 2,023 wavevectors, and a listed mode's share of the heat is that of all its equivalent wavevectors together. The modes nearest Γ also stand for the longer waves that the mesh misses, so their shares, and those of the lowest frequencies, depend on the mesh. The four-phonon rates are sampled at random, so the lifetime and share of a mode that is scattered mostly that way can be far off.", "Tunnelling between branches is in the conductivity, and is left out of the shares of the heat and of the medians.", "The 4f levels of Pr, which scatter phonons and hold heat in a real crystal, are left out.", "Wavevectors q are in the reciprocal axes of the conventional cell.", "Our tests of these vibrations against measurement had no crystal with a partly filled 4f shell in the core.", "The values leave out spin–orbit coupling.", "The remaining notes are on the crystal's structure and ground state.", "Pr is calculated as trivalent, with its 4f electrons held in the core, so their moment and levels are left out. Its PAW file is pslibrary's, regenerated with an added f projector that was set by agreement with VASP.", "Pr's filled 4f level can really lie above the anions' bands, and narrow the gap greatly.", "The gap in r²SCAN+rVV10 is usually too narrow, unless a real 4f level lies inside it.", "With spin–orbit coupling a gap in r²SCAN+rVV10 is usually too narrow, so it needn't be nearer the real one than the gap without.", "The ground state's values with spin–orbit coupling are our DFT code's without it, plus the changes that VASP finds in r²SCAN, since our DFT code can't add it with our PAW files that hold 4f electrons in the core."], "caution": "Some of these results are doubtful; see the notes after them.", "structure": {"origin_choice": 2, "cell": {"a": 4.107, "c": 9.202}, "sites": [["Pr", "2c", 0.25, 0.25, 0.1282], ["O", "2a", 0.75, 0.25, 0], ["I", "2c", 0.25, 0.25, 0.668]], "relaxed_in": "r²SCAN+rVV10", "starting_structure": "a measured one from the Crystallography Open Database"}, "values": {"conductivity_W_per_m_K": 3.0, "conductivity_by_axis_W_per_m_K": {"a": 4.2, "b": 4.2, "c": 0.54}, "isotopically_pure_conductivity_W_per_m_K": 3.0, "conductivity_in_100_nm_grains_W_per_m_K": 2.4, "conductivity_by_axis_within_one_100_nm_grain_W_per_m_K": {"a": 3.4, "b": 3.4, "c": 0.43}, "frequency_below_which_heat_is_carried_in_100_nm_grains_cm-1": {"50%": 67, "90%": 389}, "percent_of_heat_by_the_lowest_three_branches_in_100_nm_grains": 56, "lattice_thermal_diffusivity_mm2_per_s": 1.9, "isochoric_heat_capacity_MJ_per_m3_K": 1.55, "heat_carriers": {"median_free_path_nm": 12, "median_speed_km_per_s": 2.2, "median_lifetime_ps": 6.0, "percent_of_heat_capacity_that_carries_half_the_heat": 4.2}, "heat_carriers_along_the_best_direction": {"median_speed_km_per_s": 1.8, "median_lifetime_ps": 5.9, "percent_of_heat_capacity_that_carries_half_the_heat": 2.8}, "heat_carriers_along_the_worst_direction": {"median_speed_km_per_s": 0.8, "median_lifetime_ps": 11, "percent_of_heat_capacity_that_carries_half_the_heat": 0.49}, "frequency_below_which_heat_is_carried_cm-1": {"50%": 58, "90%": 377}, "percent_of_heat_by_frequency_cm-1": {"0 to 50": 43, "50 to 100": 32, "100 to 150": 6, "150 to 200": 2, "200 to 250": 0, "250 to 300": 0, "300 to 350": 2, "350 to 400": 7, "400 to 450": 4, "over 450": 3}, "percent_of_heat_by_branch": {"1": 17, "2": 21, "3": 25, "4": 4, "5": 3, "6": 2, "7 to 18": 28}, "modes_that_carry_the_most_heat": [{"branch": 3, "at": "q = (1/17, 0, 0)", "equivalent_wavevectors": 4, "frequency_cm-1": 21, "speed_km_per_s": 4.2, "lifetime_ps": 74, "percent_of_heat": 4.3}, {"branch": 3, "at": "q = (1/17, 0, 1/7)", "equivalent_wavevectors": 8, "frequency_cm-1": 23, "speed_km_per_s": 3.8, "lifetime_ps": 28, "percent_of_heat": 2.3}, {"branch": 2, "at": "q = (1/17, 1/17, 0)", "equivalent_wavevectors": 4, "frequency_cm-1": 18, "speed_km_per_s": 2.7, "lifetime_ps": 73, "percent_of_heat": 1.4}, {"branch": 2, "at": "q = (1/17, 0, 0)", "equivalent_wavevectors": 4, "frequency_cm-1": 13, "speed_km_per_s": 2.6, "lifetime_ps": 59, "percent_of_heat": 1.3}, {"branch": 3, "at": "q = (2/17, 0, 1/7)", "equivalent_wavevectors": 8, "frequency_cm-1": 41, "speed_km_per_s": 3.7, "lifetime_ps": 19, "percent_of_heat": 1.1}, {"branch": 2, "at": "q = (1/17, 1/17, 1/7)", "equivalent_wavevectors": 8, "frequency_cm-1": 20, "speed_km_per_s": 2.5, "lifetime_ps": 35, "percent_of_heat": 1.1}, {"branch": 3, "at": "q = (1/17, 1/17, 1/7)", "equivalent_wavevectors": 8, "frequency_cm-1": 30, "speed_km_per_s": 3.7, "lifetime_ps": 15, "percent_of_heat": 1.1}, {"branch": 2, "at": "q = (1/17, 0, 1/7)", "equivalent_wavevectors": 8, "frequency_cm-1": 15, "speed_km_per_s": 2.3, "lifetime_ps": 31, "percent_of_heat": 1.0}], "heat_capacity_weighted_anharmonic_linewidth_percent_of_frequency": 2.7, "cubic_forces_at_classical_thermal_displacements_percent_of_harmonic": 22, "four_phonon_percent_of_heat_carrying_phonons_scattering": 17, "tunnelling_percent_of_conductivity": 3}, "ground_state": {"method": "r²SCAN+rVV10", "program": "our DFT code", "energy_above_hull_meV_per_atom": 0, "magnetic_order_without_4f_moments": "none"}, "notes_on_the_results": {"notes": ["The conductivity would be 29% higher without four-phonon scattering, and 6% lower in the relaxation-time approximation.", "Our own correction for the longest sound waves, which phono3py's mesh samples poorly, gives 6% of the conductivity.", "The grains' walls are taken to scatter every phonon. The conductivity in grains includes 0.10 W/(m K) of tunnelling, which was calculated again with the walls' scattering added to the modes' widths. The values by axis within one grain include tunnelling.", "Tunnelling isn't calculated again for the mean values without four-phonon scattering and with one isotope of each element, but is held at 0.10 W/(m K).", "By the fitted force constants, the lowest optical mode at Γ is 62 cm⁻¹, moving the atoms mostly perpendicular to c, with 98% of its kinetic energy on I; and the lowest mode of the waves that double the cell, at Z, is 21 cm⁻¹, moving the atoms mostly perpendicular to c, with 57% of its kinetic energy on Pr and 37% on I. Under 40 cm⁻¹ the fit can be off by tens of cm⁻¹, and can hide a weak instability. A mode can be low because its atoms are heavy, so these shares needn't show which atom is held most loosely.", "A separate calculation of its harmonic spectrum, by frozen waves, found no imaginary mode at its own wavevectors.", "The remaining notes are on the crystal's structure and ground state.", "The ground state's band edges weren't searched for again with spin–orbit coupling, so its gap with that may be too wide."]}, "run_times": {"this_property": ["Drawing of randomly displaced supercells: 1 s on 4 vCPUs (AMD EPYC).", "Our DFT code, r²SCAN+rVV10 single point, 84 runs: from 9 s (18 atoms, 6 k-points) to 30 s (24 atoms, 12 k-points) on 4 vCPUs (AMD EPYC), summing to 28 min.", "Our DFT code, r²SCAN+rVV10 single point, 28 runs (30 atoms): from 8 s to 13 s (both of those: 2×2×2 k-mesh) on 16 vCPUs (AMD EPYC), summing to 4.7 min.", "Our DFT code, r²SCAN DFPT permittivity and Born charges with their ground state (6 atoms, 64 k-points, 64-point k-mesh for the field's response in a reduced basis, 384-point k-mesh for the sum of the electric susceptibility): 1.8 min on 4 vCPUs (AMD EPYC).", "phono3py and FourPhonon, phonon Boltzmann transport with three-phonon scattering and randomly sampled four-phonon processes, after a fit of force constants to given forces (6 atoms, 2,023 three-phonon q-points): 3.0 min on 16 vCPUs (Intel Xeon).", "Together these used 4.1 vCPU-hours."]}}